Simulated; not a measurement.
{"formula": "NbV3Sn2C2", "space_group": "P3m1", "property": "Mössbauer parameters", "of": {"nucleus": "119Sn"}, "method": {"name": "r²SCAN", "program": "dft", "known_error": "In our tests its isomer shifts missed 27 measured ones by 0.12 mm/s on average, and its splittings were typically a quarter off, and too large for tin(II)."}, "notes": ["The parameters are for atoms at rest. Velocities are for the γ ray of 23.87 keV. The splitting has the sign of eQVzz, for the excited level's tabulated quadrupole moment Q of −132 mb (Stone, IAEA, INDC(NDS)-0833, 2021). A site's number counts its element's sites in the structure's order.", "The hyperfine field rests on the calculated magnetic order, leaves out its orbital and dipolar parts, and isn't given as a value. At Sb in Pd₂MnSb it was 15% too large (Phys. Rev. C 13, OSTI 7362589).", "The isomer shift is against CaSnO₃ or SnO₂, from the density at the nucleus by a straight line that is fitted to the measured shifts of 27 sites. How well it ranks similar crystals hasn't been tested.", "Spin–orbit coupling is left out, which can move the gradients at and beside Sn. In our tests it moved some heavy elements' by next to nothing, and Bi's in Bi₂Se₃ by over half.", "The gradients are those of the magnetic state, whose order, uneven filling of the orbitals or slight distortion can give a site a gradient or an asymmetry that the structure's symmetry forbids.", "The remaining notes are on the crystal's structure and ground state.", "r²SCAN puts grey tin, the reference for Sn, about 0.1 eV per atom too far below white tin, the metal (against the real difference in Mehl et al., arXiv:2010.07168). So a metal's formation energy can be about 0.1 eV too high for each Sn atom, as our fit to measured intermetallics also finds, with a wide scatter. That changes its energy above the hull only where elemental Sn is a competing phase."], "caution": "The crystal's structure or ground state is in some doubt; see the notes after the results.", "structure": {"cell": {"a": 3.145, "c": 13.162}, "sites": [["Nb", "1a", 0, 0, 0], ["V", "1a", 0, 0, 0.3496], ["V", "1b", "1/3", "2/3", 0.4955], ["V", "1b", "1/3", "2/3", 0.8343], ["Sn", "1a", 0, 0, 0.6658], ["Sn", "1b", "1/3", "2/3", 0.1804], ["C", "1c", "2/3", "1/3", 0.4226], ["C", "1c", "2/3", "1/3", 0.9064]], "relaxed_in": "r²SCAN", "starting_structure": "a calculated one from the Open Quantum Materials Database"}, "values": {"sites": {"Sn1": {"isomer_shift_mm_per_s": 2.02, "quadrupole_splitting_mm_per_s": 2.26, "Vzz_1e21_V_per_m2": -27.3, "asymmetry": 0, "Vzz_axis": "along c", "contact_hyperfine_field_T": null}, "Sn2": {"isomer_shift_mm_per_s": 2.0, "quadrupole_splitting_mm_per_s": 2.21, "Vzz_1e21_V_per_m2": -26.7, "asymmetry": 0, "Vzz_axis": "along c", "contact_hyperfine_field_T": null}}, "mean_isomer_shift_mm_per_s": 2.01}, "ground_state": {"method": "r²SCAN", "program": "dft", "energy_above_hull_meV_per_atom": 42, "magnetic_order": "antiferromagnetic", "kind_of_order_is_decided_in_this_method": false}, "notes_on_the_results": {"notes": ["At Sn1 the calculation gives a contact hyperfine field of size 4.3 T.", "At Sn2 the calculation gives a contact hyperfine field of size 6.4 T.", "By Löwdin's projections, Sn1's valence shell holds 1.45 s and 2.88 p electrons, of which the p orbital along the axis of Vzz holds 1.21 electrons, and the two across it 0.83 each on average; Sn2's valence shell holds 1.40 s and 2.83 p electrons, of which the p orbital along the axis of Vzz holds 1.18 electrons, and the two across it 0.82 each on average. These counts move charge from anions to cations, so they compare only between sites with like neighbours, and to about 0.03 electron. In our tests such counts followed large changes of a gradient, but not always those of about 10%. In a few test crystals an s electron was worth about +3.6 mm/s of shift, and a p electron −0.4.", "The remaining notes are on the crystal's structure and ground state.", "The magnetic order is undecided, since the lowest states are too close to rank with confidence. Only some starts reach its moments, and DFT often gives such a metal moments that the real one lacks, so this one's may not be real."]}, "run_times": {"this_property": ["r²SCAN single point with electric field gradients, 2 runs (16 atoms, spin-polarised): 54 s (512 k-points) and 1.9 min (882 k-points) on 16 vCPUs (AMD EPYC).", "r²SCAN single point (16 atoms, 486 k-points, spin-polarised): 50 s on 16 vCPUs (AMD EPYC).", "Together these used 59 vCPU-minutes."]}}